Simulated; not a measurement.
{"formula": "BaAgZnBi2", "space_group": "I-4m2", "property": "optical response and colour of a metal", "method": {"name": "r²SCAN+rVV10", "program": "dft", "known_error": "In our tests on 21 metals, its reflectance near 633 nm missed the measured one by 4 percentage points in the median, but by 19 to 28 in copper, TiN and AuAl₂, and in an earlier test by 38 in VN."}, "notes": ["The spectrum is that of independent particles, without local fields or spin–orbit coupling. The free electrons' damping isn't calculated, but taken as 0.1 eV. The transitions between bands are smeared by 0.1 eV, and their lifetimes, which would smooth peaks and dips, are left out.", "A reflectance is a flat surface's at normal incidence, and the colour is that of its mirror reflection in daylight. They and ε are means over polarisations. The film is free-standing and has that mean ε, and the sunlight is AM1.5G. The sphere is far smaller than the wavelength, and a value for a range is a mean over photon energy.", "r²SCAN+rVV10 puts the filled d bands of Ag too high, so any transitions from them begin too low, in a true metal by some tenths of an eV.", "The lowest plasmon is taken as the first energy at which ε₁ rises through zero with an ε₂ under 2, or under 5 if that zero is sharp. The strongest peak of energy loss can lie far higher. Over 8 eV ε₁ often grazes zero, so the plasmon can be many eV wide, and another zero could have counted. Its energy hasn't been tested against measurement."], "structure": {"cell": {"a": 4.624, "c": 13.519}, "sites": [["Ba", "2a", 0, 0, 0], ["Ag", "2c", 0, 0.5, 0.25], ["Zn", "2d", 0, 0.5, 0.75], ["Bi", "4e", 0, 0, 0.3749]], "relaxed_in": "r²SCAN+rVV10", "starting_structure": "a calculated one from the Alexandria database"}, "values": {"unscreened_plasma_energy_of_free_electrons_eV": 3.72, "least_unscreened_plasma_energy_over_polarisations_eV": 3.14, "polarisation_of_plasmon_and_onset": "along c", "lowest_plasmon_eV": 10.32, "interband_onset_eV": null, "reflectance_percent": {"450 nm": 52, "550 nm": 46, "633 nm": 43, "650 nm": 42}, "permittivity_at_633_nm": {"ε1": 7.2, "ε2": 12}, "interband_ε2": {"0.5 eV": 27, "0.75 eV": 19, "1 eV": 11, "1.25 eV": 12, "1.5 eV": 13, "2 eV": 12, "3 eV": 15, "5 eV": 6.2}, "colour_CIELAB": {"L*": 74, "a*": -1, "b*": -6, "C*": 6}, "sunlight_absorbed_by_an_opaque_piece_percent": 52, "daylight_through_a_10_nm_film_percent": 31, "width_of_hyperbolic_range_eV": 0.0, "absorption_of_a_small_sphere_in_water_um2_per_um3": {"400 to 700 nm": 12, "700 to 1350 nm": 7.4}, "mean_interband_ε2_from_800_to_2500_nm": 16}, "ground_state": {"method": "r²SCAN+rVV10", "program": "dft", "energy_above_hull_meV_per_atom": 95, "magnetic_order": "none"}, "notes_on_the_results": {"notes": ["The free electrons' plasma energy is 3.72 eV (3.1 across c and 4.7 along c). The plasmon is given for light polarised along c, where the crystal conducts best. That polarisation's ε₁ first rises through zero at 1.00 eV, but with an ε₂ of 25 that is too damped to count as a plasmon. The lowest zero that is sharp, or has little loss, is the plasmon at 10.32 eV.", "Up to 8 eV, the mean ε₂ of the transitions between bands has a local peak of 19 at 2.7 eV. For light polarised along c, the ε₂ of the transitions between bands is already over 1 at 0.3 eV, the lowest energy that is looked at, so no onset is given. A clear window, in which it stays under 1 just above the plasmon, is looked for only where the plasmon lies under 5 eV.", "At 633 nm, by axis, ε is 12 + 8.7i across c and −2.0 + 20i along c. Depending on the polarisation, it reflects 37% across c and 56% along c, a contrast of 19 points.", "Between 0.5 and 5 eV, a small sphere of it in water absorbs with its most prominent peak at 1.03 eV, where its cross-section for each volume is 13 μm² per μm³ and ε is −2.0 + 5.9i for the polarisation that absorbs most. By 5 eV that cross-section has risen further, to 85. The sphere's plasmon needs ε₁ near −3.5 and a small ε₂.", "From 1.21 eV to 3.49 eV, ε₁ is negative for one polarisation and positive for another, and that is the widest of several such stretches. But to count as hyperbolic it has to be larger in size than ε₂ in both, and no such range is 0.05 eV wide. Within that stretch it comes nearest at 2.79 eV, where ε is 5.1 + 20i across c and −3.9 + 15i along c.", "The remaining notes are on the crystal's structure and ground state.", "Spin–orbit coupling takes the ground state's density of states at the Fermi level from 0.35 to 0.27 per eV per atom."]}, "run_times": {"this_property": ["r²SCAN+rVV10 single point with independent-particle optics (5 atoms, 400 k-points, 200-point k-mesh for the optics, 81 bands, k·p interpolation between the k-points): 52 s on 4 vCPUs (AMD EPYC)."]}}